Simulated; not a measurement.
{"formula": "Na3Ti2VTe6", "space_group": "C2/m", "property": "band gap", "method": {"name": "HSE06, without phonons or spin–orbit coupling", "program": "dft", "known_error": "In our tests on 44 magnetic insulators of 3d metals, HSE06 missed the measured gap, mostly an edge of absorption, by 0.7 eV on average, and was usually too wide."}, "notes": ["The least direct gap is taken within one spin.", "Spin–orbit coupling, which is left out, may narrow or close this gap.", "In our tests on 257 tellurides, it took 0.2 eV off the gap in the median, and up to 0.6.", "HSE06's band edges were sought on its k-mesh, at points where the ground state's bands lie at or near their edges, and where its own levels pointed to a narrower gap. So a place that symmetry doesn't fix is usually taken from those bands, and is only rough.", "HSE06 can open a false gap in a magnetic chalcogenide, pnictide or intermetallic compound of V, Cr, Fe, Co or Ni that is really a metal, or make a real gap far too wide: in one of our tests three times the measured one.", "HSE06 with spin–orbit coupling isn't set up here for magnets.", "Coordinates of k are in the reciprocal axes of the conventional cell.", "The remaining notes are on the crystal's structure and ground state.", "The ground state's two gaps alone don't show whether spin–orbit coupling has inverted the bands.", "r²SCAN+rVV10 can choose the wrong magnetic order, or give one to a crystal that really has none."], "caution": "The crystal's structure or ground state is in some doubt; see the notes after the results.", "structure": {"cell": {"a": 6.946, "b": 12.202, "c": 7.808, "beta": 107.36}, "sites": [["Na", "2a", 0, 0, 0], ["Na", "4g", 0, 0.3244, 0], ["Ti", "4h", 0, 0.1492, 0.5], ["V", "2d", 0, 0.5, 0.5], ["Te", "4i", 0.2484, 0, 0.7282], ["Te", "8j", 0.2336, 0.3305, 0.7058]], "relaxed_in": "r²SCAN+rVV10", "starting_structure": "a calculated one from the Alexandria database"}, "values": {"band_gap_eV": 0.43, "gap_type": "indirect", "valence_top_at": "Γ", "conduction_bottom_at": "zone-boundary point k = (0, 1, 0)", "least_direct_gap_eV": 0.64, "least_direct_gap_at": "near k = (0, 0.29, 0)", "band_gap_with_spin_orbit_eV": null}, "ground_state": {"method": "r²SCAN+rVV10", "program": "dft", "energy_above_hull_meV_per_atom": 0, "band_gap_eV": 0.25, "band_gap_with_spin_orbit_eV": 0.06, "magnetic_order": "ferromagnetic", "kind_of_order_is_decided_in_this_method": false}, "notes_on_the_results": {"notes": ["Both edges belong to the majority spin.", "The remaining notes are on the crystal's structure and ground state.", "The magnetic order is undecided, since the lowest states are too close to rank with confidence.", "Calculated moments can open a gap as narrow as this crystal's in one that is really a metal, as r²SCAN's do in TaSe₂, though a real gap may also be wider."]}, "run_times": {"this_property": ["HSE06 single point with band energies, 5 runs (12 atoms, 3×3×3 k-mesh, spin-polarised): from 38 s (bands at 6 k-points) to 2.0 min (bands at 10 k-points) on 16 vCPUs, summing to 6.7 min.", "PBEsol+U single point, 2 runs (12 atoms, 12 k-points, spin-polarised): 14 to 22 s each on 4 vCPUs (Intel Xeon).", "PBEsol+U search for the lowest filling of the orbitals (12 atoms, 12 k-points, spin-polarised, light settings): 3.2 min on 4 vCPUs (Intel Xeon).", "Together these used 2.0 vCPU-hours."]}}